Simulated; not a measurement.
{"formula": "N2H9InP2O8", "space_group": "Fdd2", "property": "pair of antisites", "of": {"defect": "N and O on each other's sites", "charge": 0}, "method": {"name": "r²SCAN supercell, relaxed in a fixed cell", "program": "dft", "known_error": "It wasn't checked against measurement; in our tests larger cells changed it by up to 0.52 eV, and may change it by more where the two atoms aren't neighbours or leave their sites."}, "notes": ["Only the neutral defect was calculated, though in a crystal with a gap a charged one may cost less.", "An element's sites are numbered in the order in which the structure lists them.", "The remaining notes are on the crystal's structure and ground state.", "The gap in r²SCAN is typically 20 to 30% too narrow, by our tests."], "values": {"energy_to_exchange_two_nearby_atoms_eV": null}, "structure": {"cell": {"a": 9.055, "b": 17.662, "c": 9.842}, "sites": [["N", "16b", 0.0759, 0.101, 0], ["H", "8a", 0, 0, 0.7196], ["H", "16b", 0.0233, 0.3743, 0.5242], ["H", "16b", 0.0739, 0.0763, 0.905], ["H", "16b", 0.1606, 0.1395, -0.0059], ["H", "16b", 0.1474, 0.3107, 0.3232], ["In", "8a", 0, 0, 0.3567], ["P", "16b", 0.0339, 0.2989, 0.8758], ["O", "16b", 0.019, 0.1218, 0.3393], ["O", "16b", 0.0775, 0.2522, 0.751], ["O", "16b", 0.0806, 0.0538, 0.7248], ["O", "16b", 0.0905, 0.247, 0.4444]], "relaxed_in": "r²SCAN", "starting_structure": "a calculated one from the Materials Project"}, "ground_state": {"method": "r²SCAN", "program": "dft", "energy_above_hull_meV_per_atom": 0, "magnetic_order": "none"}, "notes_on_the_results": {"notes": ["Its energy isn't settled. Of the 52 atoms over 5.0 Å away, it moves 2 by more than the 0.5 Å that is allowed. The largest such move is H's 0.79 Å, so the supercell may be too small for it, or the crystal unstable. In a supercell of 132 atoms that repeats every 9.8 Å, the calculation gave 1.04 eV for the exchange of N–O3 (2.87 Å). The swap is set against the supercell relaxed without it, which lies 0.14 eV under the undistorted crystal. A lone swap's energy in this crystal may be very different, so nothing here counts as a value. A learned potential (PET-OMat) gave DFT its first guess."]}, "run_times": {"this_property": ["The learned potential PET-OMat, relaxations of a supercell with an antisite pair (132 atoms, 6 defect positions): 9.9 min on 16 vCPUs (AMD EPYC).", "r²SCAN relaxation in a fixed cell, 7 runs (132 atoms, 9 k-points): from 31 s (7 steps) to 89 s (13 steps) on 16 vCPUs, summing to 7.8 min.", "r²SCAN single point, 15 runs (132 atoms): from 25 s (12 k-points) to 71 s (9 k-points, spin-polarised) on 16 vCPUs, summing to 9.7 min.", "r²SCAN single point, 2 runs (44 atoms): 17 s (3×3×3 k-mesh) and 39 s (36 k-points) on 4 vCPUs.", "Together these used 7.4 vCPU-hours.", "Its runs, timed or not, include those on the perfect crystal."]}}